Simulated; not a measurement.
{"formula": "CdS", "space_group": "R3m", "property": "relaxed structure and formation energy", "method": {"name": "r²SCAN+rVV10", "program": "dft", "known_error": "On compounds with a large volume per atom in our tests, it missed measured formation enthalpies by 0.06 eV per atom and volumes by 1.7% on average. Its competing phases and elements may have used any of our builds. Put on one zero, their energies agreed within 0.13 meV per atom in nine of ten, but about one magnetic run in fifty ended in another state."}, "notes": ["A learned potential took the relaxation's first steps, and DFT finished it. No distortion of lower symmetry was looked for, except any that an order of spins or orbitals brings, so the crystal may be unstable against one.", "The hull is built from a list of measured and predicted phases of these elements, in the same method. Most of those were relaxed by a learned potential and then loosely by DFT, which in a few left the potential's cell as it was.", "A label such as Cd1 counts that element's sites, in the structure's order.", "The formation energy is relative to hcp Cd and orthorhombic S₈.", "The gap in r²SCAN+rVV10 is typically 20 to 30% too narrow, by our tests."], "values": {"formation_energy_eV_per_atom": -0.785, "energy_above_hull_meV_per_atom": 0, "cohesive_energy_eV_per_atom": 2.99, "band_gap_eV": 1.56, "gap_is_direct": true, "least_direct_gap_eV": 1.56, "density_g_per_cm3": 4.79, "volume_Å3_per_atom": 25.04, "magnetic_order": "none", "dimensions_of_bonding": 3, "is_polar": true, "nearest_neighbours_Å": {"Cd–S": 2.53}, "neighbours": {"Cd1, Cd2, Cd3 and Cd4": "4 S at 2.53 to 2.54 Å [CdS₄ tetrahedron]", "S1, S2, S3 and S4": "4 Cd at 2.53 to 2.54 Å"}, "lowest_mixture_of_other_formulas": [{"formula": "CdS2", "space_group": "Pa-3", "share_of_atoms": 0.5, "formation_energy_eV_per_atom": -0.504, "structure_is_from": "the Materials Project"}, {"formula": "Cd2S", "space_group": "P3m1", "share_of_atoms": 0.5, "formation_energy_eV_per_atom": -0.277, "structure_is_from": "the Materials Project"}], "energy_above_that_mixture_meV_per_atom": -394}, "measured": ["Measured on CdS (P63mc): band gap 2.5 eV.", "Measured on CdS (P63mc): band gap 2.42 eV (bulk).", "Measured on CdS (wurtzite, P63mc): band gap 2.5 eV (bulk).", "Measured on CdS (greenockite, P63mc): band gap 2.4 eV.", "Measured on CdS (P63mc): band gap 2.4 eV (295 K).", "Measured on CdS (wurtzite, P63mc): band gap 2.42 eV (at Γ).", "Measured on CdS (P63mc): cohesive energy 2.85 eV per atom (Born-Haber cycle).", "Measured on CdS (P63mc): cohesive energy 2.84 eV per atom (heats of formation).", "Measured on CdS (P63mc): density 4.82 g/cm³ (300 K).", "Measured on CdS (greenockite, hexagonal, P63mc): density 4.82 g/cm³.", "Measured on CdS (α, wurtzite, P63mc): formation enthalpy -34.5 kcal/mol (298 K).", "Measured on CdS (greenockite, P63mc): formation enthalpy -161.9 kJ/mol (298.15 K).", "Measured on CdS (P63mc): formation enthalpy -161.9 kJ/mol (single crystal, 298 K).", "Measured on CdS (F-43m): volume 24.81 Å³/atom (diffraction)."], "structure": {"cell": {"a": 4.14, "c": 40.48}, "sites": [["Cd", "3a", 0, 0, 0], ["Cd", "3a", 0, 0, 0.1667], ["Cd", "3a", 0, 0, 0.4167], ["Cd", "3a", 0, 0, 0.5833], ["S", "3a", 0, 0, 0.0626], ["S", "3a", 0, 0, 0.2293], ["S", "3a", 0, 0, 0.4794], ["S", "3a", 0, 0, 0.646]], "relaxed_in": "r²SCAN+rVV10", "before_relaxation": {"source": "a calculated one from the Alexandria database", "space_group": "R3m", "cell": {"a": 4.194, "c": 41.03}, "sites": [["Cd", "3a", 0, 0, 0], ["Cd", "3a", 0, 0, 0.1667], ["Cd", "3a", 0, 0, 0.4167], ["Cd", "3a", 0, 0, 0.5833], ["S", "3a", 0, 0, 0.0626], ["S", "3a", 0, 0, 0.2293], ["S", "3a", 0, 0, 0.4793], ["S", "3a", 0, 0, 0.6459]]}}, "notes_on_the_results": {"notes": ["Through its 4 S, each Cd shares corners with 12 Cd (Cd–S–Cd 109 to 110°).", "Another structure of this formula, a measured one (COD 1011054) in space group P6_3mc, lies 1 meV per atom below the crystal, which counts as a tie, and has nearly the same volume.", "No moments survive from a start with parallel spins.", "The band gap is direct, at Γ."]}, "run_times": {"relaxation_and_ground_state": ["The learned potential PET-MAD, first guess at the structure, which DFT may not use (8 atoms): 12 s on 4 vCPUs (AMD EPYC).", "r²SCAN+rVV10 single point, 2 runs (8 atoms): 13 s (64 k-points, spin-polarised) and 14 s (196 k-points) on 4 vCPUs (AMD EPYC).", "r²SCAN+rVV10 relaxation (8 atoms, 64 k-points, 5 steps): 11 s on 4 vCPUs (AMD EPYC).", "r²SCAN+rVV10 single point with band energies, 2 runs (8 atoms, 64 k-points): 8 s (bands at 3 k-points) and 14 s (bands at 41 k-points) on 4 vCPUs (AMD EPYC).", "Together these used 4.8 vCPU-minutes."]}}